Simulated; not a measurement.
{"formula": "Sr2Pt(OH)8", "space_group": "P2_1/c", "property": "refractive index and optical absorption", "method": {"name": "r²SCAN by independent particles, moved to HSE06's gap, without excitons, local fields, phonons or spin–orbit coupling", "program": "dft", "known_error": "In our tests on 54 crystals with direct gaps over 1.2 eV, it missed the refractive index measured below the gap by 3% on average, while Abbe numbers were about a quarter too high, and absorption near the edge was often only half the measured."}, "notes": ["If p, d or f levels of Pt form a band edge, spin–orbit coupling mixes them, which can brighten a weak or forbidden transition, though not one that parity forbids, and can shrink the spread between polarisations.", "If this gap lies between the filled and the empty d levels of Pt, excitations within that shell can absorb light far below it.", "The onsets share the error of HSE06's gap. We have no test on such crystals, and in our tests on nine compounds of Pd, Pt or Ir without moments, none an oxide, fluoride or chloride, HSE06 missed the measured gap by 0.3 eV on average, either way.", "Coordinates of k are in the reciprocal axes of the conventional cell.", "The remaining notes are on the crystal's structure and ground state.", "In our tests on compounds of Rh, Ir, Pd, Pt or Au with oxygen or a halogen, the gap in r²SCAN was typically 30 to 50% narrower than HSE06's, which may itself be too wide."], "structure": {"cell": {"a": 5.973, "b": 11.013, "c": 5.987, "beta": 113.07}, "sites": [["Sr", "4e", 0.2726, 0.1277, 0.6049], ["Pt", "2a", 0, 0, 0], ["O", "4e", 0.0173, 0.1691, 0.8747], ["O", "4e", 0.118, 0.5616, 0.2478], ["O", "4e", 0.3471, 0.0263, 0.2354], ["O", "4e", 0.4423, 0.7298, 0.4725], ["H", "4e", 0.1471, 0.6924, 0.734], ["H", "4e", 0.2398, 0.6253, 0.3354], ["H", "4e", 0.3643, 0.7396, 0.0751], ["H", "4e", 0.4106, 0.0872, 0.1586]], "relaxed_in": "r²SCAN", "starting_structure": "a calculated one from the Materials Project"}, "values": {"refractive_index_at_long_wavelengths": 1.76, "electronic_permittivity": 3.09, "refractive_index_at_589_nm": 1.78, "refractive_index_at_589_nm_by_polarisation": {"nearly perpendicular to the ab plane": 1.77, "along b": 1.78, "at 10° from a": 1.79}, "birefringence_at_long_wavelengths": 0.017, "birefringence_at_589_nm": 0.017, "abbe_number": 42, "onset_of_direct_absorption_at_1_per_μm_eV": 4.74, "onset_above_band_gap_eV": 0.16, "onset_of_direct_absorption_at_10_per_μm_eV": 4.89, "direct_absorption_at_589_nm_per_μm": 0, "efficiency_of_an_ideal_solar_cell_0.5_μm_thick_by_direct_absorption_percent": 0.0}, "ground_state": {"method": "r²SCAN", "program": "dft", "energy_above_hull_meV_per_atom": 0, "magnetic_order": "none"}, "notes_on_the_results": {"notes": ["Every transition is moved up by 1.49 eV, which makes the least direct gap 4.60 eV, as in HSE06. The band gap in HSE06 is 4.58 eV, and without phonons nothing is absorbed between the two.", "The transition across r²SCAN's least direct gap, at a point near k = (0.49, 0.02, −0.39), is weak: its Kane energy 2|p|²/m is 0.01 eV, as a mean over polarisations. That is summed over the 2 transitions within about 0.03 eV of the lowest. The first transition at that point whose mean Kane energy is 1 eV or more lies 2.10 eV higher.", "Some polarisation reaches 1 per μm at 4.70 eV, and at 4.84 eV all of them do, a spread of 0.15 eV. The first polarisation lies perpendicular to the bc plane and the last nearly perpendicular to the ab plane, 74° apart.", "Up to 12 eV, the mean ε₂, smoothed, has peaks of 0.41 at 4.9 eV, 4.9 at 7.6 eV and 4.2 at 8.1 eV."]}, "run_times": {"this_property": ["HSE06 single point with band energies (38 atoms, 18 k-points, bands at 9 k-points): 40 s on 16 vCPUs (AMD EPYC).", "r²SCAN single point with independent-particle optics, 2 runs (38 atoms, 48 k-points): 19 s (1 k-point for the optics, 83 empty bands) and 3.5 min (120 empty bands) on 16 vCPUs (AMD EPYC).", "Together these used 71 vCPU-minutes."]}}